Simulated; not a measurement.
{"formula": "C16H15N3O2S", "space_group": "P-1", "property": "effective masses", "method": {"name": "r²SCAN+rVV10 without spin–orbit coupling or phonons, as the bare bands' conductivity masses, averaged over each edge's carriers at 300 K", "program": "The DFT code and BoltzTraP2 26.3.1", "known_error": "We have no test on crystals of molecules, whose masses depend strongly on the functional, and whose real carriers often hop as small polarons."}, "notes": ["A carrier's mass is the harmonic mean over directions.", "The distance to the next band is the least at one k-point, among the states within 0.1 eV of the edge.", "Values are capped at 50 mₑ. A heavier mass is only rough, and the interpolation's noise can make it far too light.", "The remaining notes are on the crystal's structure and ground state.", "In a crystal of molecules, the gap in r²SCAN+rVV10 was typically 35 to 45% narrower than by G₀W₀ in our tests."], "caution": "The crystal's structure or ground state is in some doubt; see the notes after the results.", "values": {"electron_mass_mₑ": 1.9, "electron_masses_by_direction_mₑ": {"at 2° from [1−11]": 0.66, "at 3° from [1−1−1]": 12, "along [110]": "over 50"}, "electron_density_of_states_mass_mₑ": 4.7, "effective_density_of_conduction_states_at_300_K_per_cm3": 2.5e+20, "conduction_bottom_at": "Γ", "distance_to_the_next_conduction_band_eV": 0.16, "hole_mass_mₑ": 1.9, "hole_masses_by_direction_mₑ": {"at 2° from [1−11]": 0.76, "at 14° from [110]": 6.0, "at 14° from [1−1−1]": 17}, "hole_density_of_states_mass_mₑ": 4.9, "effective_density_of_valence_states_at_300_K_per_cm3": 2.7e+20, "valence_top_at": "Γ", "distance_to_the_next_valence_band_eV": 0.01}, "structure": {"cell": {"a": 8.148, "b": 8.056, "c": 10.557, "alpha": 91.15, "beta": 91.48, "gamma": 86.05}, "sites": [["C", "2i", -0.0675, 0.1446, 0.1275], ["C", "2i", 0.1405, 0.7616, 0.9706], ["C", "2i", -0.0377, 0.3088, 0.9446], ["C", "2i", 0.1036, 0.1189, 0.1414], ["C", "2i", 0.3243, 0.7415, -0.0145], ["C", "2i", 0.1662, 0.0154, 0.2445], ["C", "2i", 0.133, 0.2869, 0.9588], ["C", "2i", 0.2624, 0.416, 0.3516], ["C", "2i", 0.2981, 0.3159, 0.4555], ["C", "2i", 0.2047, 0.1922, 0.056], ["C", "2i", 0.3615, 0.0924, 0.6764], ["C", "2i", 0.4125, 0.6847, 0.5821], ["C", "2i", 0.3906, 0.4641, 0.2798], ["C", "2i", 0.4474, 0.5854, 0.6863], ["C", "2i", 0.4606, 0.2611, 0.4908], ["C", "2i", 0.4984, 0.1536, 0.5998], ["H", "2i", 0.1435, 0.9122, 0.805], ["H", "2i", -0.0898, 0.3823, 0.8666], ["H", "2i", 0.0759, 0.9631, 0.3039], ["H", "2i", 0.1354, 0.4548, 0.3282], ["H", "2i", 0.2078, -0.0094, 0.5378], ["H", "2i", 0.3657, 0.8026, 0.0732], ["H", "2i", 0.3682, 0.6102, 0.9891], ["H", "2i", 0.3833, 0.7967, 0.9065], ["H", "2i", 0.3409, 0.1727, 0.7601], ["H", "2i", 0.2858, 0.7182, 0.5545], ["H", "2i", 0.3459, 0.5445, 0.7392], ["H", "2i", 0.2084, 0.3459, 0.892], ["H", "2i", 0.4001, 0.969, 0.711], ["H", "2i", 0.3641, 0.542, 0.1984], ["H", "2i", 0.3371, 0.1732, 0.0673], ["O", "2i", 0.0044, 0.7728, 0.5353], ["O", "2i", 0.1126, 0.377, 0.6507], ["N", "2i", 0.2049, 0.0827, 0.6064], ["N", "2i", 0.3216, 0.9842, 0.268], ["N", "2i", 0.3479, 0.8855, 0.373], ["S", "2i", 0.1337, 0.2596, 0.5467]], "relaxed_in": "r²SCAN+rVV10", "starting_structure": "a measured one from the Crystallography Open Database"}, "ground_state": {"method": "r²SCAN+rVV10", "program": "dft", "energy_above_hull_meV_per_atom": 256, "magnetic_order": "none"}, "notes_on_the_results": {"notes": ["Electrons, whose edge lies at Γ: 0.66 mₑ at 2° from [1−11], 11.9 at 3° from [1−1−1] and 58 along [110], with a harmonic mean of 1.86. Their density-of-states mass, with all bands and valleys, is 4.66 mₑ. At the edge's own wavevector, the next band lies 0.38 eV higher. Among the states within 0.1 eV of the edge, that vertical distance falls to about 0.16 eV.", "The remaining notes are on the crystal's structure and ground state.", "The crystal's relaxation moved far from the starting structure.", "Its volume ends 9% smaller than in the measured structure from which it began. The calculation leaves out thermal and zero-point expansion."]}, "run_times": {"this_property": ["r²SCAN+rVV10 single point with band energies, 6 runs (74 atoms, 18 k-points): from 14 s (bands at 7 k-points) to 2.2 min (bands at 320 k-points) on 16 vCPUs, summing to 5.2 min.", "BoltzTraP2, band interpolation and Boltzmann transport (74 atoms, 6 bands, 572 irreducible k-points): 16 s on 4 vCPUs (AMD EPYC).", "Together these used 85 vCPU-minutes."]}}